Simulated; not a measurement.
{"formula": "C6H12MnN8O4", "space_group": "P-1", "property": "dielectric response", "method": {"name": "r²SCAN+rVV10 finite displacements for the vibrations and the Born charges, by forces and Berry phases, and HSE06 perturbation theory for the electronic permittivity, at 0 K, in its magnetic order", "program": "dft", "known_error": "In our tests of this method on magnetic insulators in which HSE06 gave a value, most of them with a U, the electronic permittivity was typically 5% from the measured one (12 crystals, whose mean errors reached 10%), and the static one typically 7% (15, many measured at room temperature, whose mean errors reached 21%), but no tested crystal was molecular or hydrogen-bonded or was made of layers or chains."}, "notes": ["Perturbation theory here doesn't take r²SCAN with spin, so the electronic permittivity is HSE06's, on the same structure.", "Harmonic stretches of bonds to H lie several per cent above the real ones.", "Any group that turns in the real crystal, and would add to the static permittivity, is held here in one orientation.", "The indices and the reflectance, at normal incidence, hold well below the gap and above the vibrations, and the polarisability is by Clausius and Mossotti's relation. A single permittivity is a mean over directions, and the single index and the reflectance follow from the mean electronic permittivity. The principal indices are listed lowest first, and the birefringence is their spread.", "Tensors have x along a and y in the plane of a and b, and a Born tensor is that of the atom at its site's listed position, with a row for each direction of the field. An element's sites are numbered in the structure's order.", "The listed frequencies are harmonic, at Γ and transverse, with each degenerate set given once. Stability away from Γ wasn't calculated.", "The remaining notes are on the crystal's structure and ground state.", "r²SCAN makes azides too stable beside N₂. So an azide can seem stable though the real one would release energy by giving off N₂.", "Without a U, the gap in r²SCAN+rVV10 of a compound with moments on an open d shell can be several times too narrow.", "r²SCAN+rVV10 can choose the wrong magnetic order, or give one to a crystal that really has none."], "caution": "Some of these results are doubtful; see the notes after them.", "values": {"static_permittivity": 4.62, "electronic_permittivity": 3.05, "ionic_permittivity": 1.57, "refractive_index": 1.75, "principal_refractive_indices": [1.564, 1.74, 1.919], "birefringence": 0.355, "reflectance_below_the_gap": 0.074, "electronic_polarisability_Å3_per_formula_unit": 28.7, "static_permittivity_tensor": [[3.74, -0.04, 0.33], [-0.04, 4.38, -0.16], [0.33, -0.16, 5.75]], "electronic_permittivity_tensor": [[2.47, -0.11, 0], [-0.11, 3.01, -0.03], [0, -0.03, 3.68]], "born_charges_e": [{"site": "Mn", "mean": 2.57, "tensor": [[2.01, -0.11, 0.37], [-0.2, 2.55, 0.43], [-0.22, -0.72, 3.15]]}, {"site": "C1", "mean": 0.24, "tensor": [[0.18, -0.01, -0.52], [0.35, 0.19, 0.5], [-0.89, 0.45, 0.34]]}, {"site": "C2", "mean": -0.02, "tensor": [[-0.01, -0.07, 0.29], [-0.14, 0.18, -0.18], [0.31, -0.3, -0.23]]}, {"site": "C3", "mean": -0.13, "tensor": [[-0.03, -0.03, 0.22], [-0.03, -0.06, -0.12], [0.07, -0.02, -0.3]]}, {"site": "O1", "mean": -1.47, "tensor": [[-0.61, 0.03, -0.23], [0.23, -0.91, 1.0], [-0.48, 0.64, -2.9]]}, {"site": "O2", "mean": -1.39, "tensor": [[-1.55, -0.15, -0.12], [-0.15, -0.98, -0.28], [-0.03, 0.08, -1.63]]}, {"site": "N1", "mean": 0.93, "tensor": [[0.18, -0.07, 0.22], [-0.44, 0.1, -1.05], [0.96, -0.41, 2.49]]}, {"site": "N2", "mean": -1.22, "tensor": [[-0.33, -0.07, -0.07], [-0.5, -2.04, -1.11], [-0.32, -1.24, -1.3]]}, {"site": "N3", "mean": 1.33, "tensor": [[-0.07, 0.35, 0.27], [1.0, 2.9, 1.72], [0.77, 2.16, 1.16]]}, {"site": "N4", "mean": -1.44, "tensor": [[-0.89, -0.25, -0.09], [-0.46, -2.09, -0.96], [-0.19, -0.98, -1.33]]}, {"site": "H1", "mean": 0.11, "tensor": [[0.1, -0.01, 0.07], [0, 0.05, 0], [0.12, -0.07, 0.18]]}, {"site": "H2", "mean": 0.68, "tensor": [[0.32, -0.07, -0.15], [-0.16, 0.4, 0.46], [-0.33, 0.1, 1.33]]}, {"site": "H3", "mean": 0.07, "tensor": [[0.01, 0.02, -0.01], [0.02, 0.08, -0.09], [0.01, 0.01, 0.12]]}, {"site": "H4", "mean": 0.2, "tensor": [[0.26, 0.03, 0.05], [-0.05, 0.23, -0.05], [0.07, -0.01, 0.12]]}, {"site": "H5", "mean": 0.72, "tensor": [[1.33, 0.32, -0.1], [0.47, 0.52, -0.07], [0.03, -0.1, 0.33]]}, {"site": "H6", "mean": 0.09, "tensor": [[0.11, 0.03, -0.04], [-0.05, 0.14, 0], [0.01, 0.05, 0.03]]}], "infrared_active_frequencies_cm-1": [80, 85, 103, 133, 150, 160, 174, 204, 217, 233, 262, 313, 321, 329, 406, 412, 476, 623, 628, 637, 708, 722, 756, 781, 883, 885, 1022, 1057, 1194, 1248, 1301, 1374, 1381, 1407, 1458, 1483, 1563, 1641, 2149, 3015, 3085, 3127, 3202, 3231, 3294], "permittivity_that_each_adds": [0.03, 0.02, 0.09, 0.16, 0.01, 0.11, 0.23, 0.16, 0.09, 0.03, 0.0, 0.04, 0.1, 0.07, 0.03, 0.02, 0.0, 0.0, 0.0, 0.0, 0.04, 0.04, 0.04, 0.01, 0.01, 0.01, 0.01, 0.0, 0.04, 0.0, 0.0, 0.0, 0.01, 0.0, 0.0, 0.01, 0.0, 0.01, 0.06, 0.0, 0.0, 0.0, 0.02, 0.01, 0.02], "other_optical_frequencies_cm-1": [78, 90, 107, 118, 135, 146, 164, 198, 207, 233, 291, 311, 335, 378, 430, 468, 538, 625, 630, 651, 705, 717, 748, 767, 789, 870, 1035, 1053, 1150, 1283, 1335, 1373, 1407, 1456, 1458, 1507, 1664, 1667, 2134, 3017, 3085, 3126, 3191, 3229, 3280], "highest_polar_longitudinal_frequency_cm-1": 3328}, "structure": {"cell": {"a": 5.418, "b": 8.188, "c": 7.5, "alpha": 62.84, "beta": 88.95, "gamma": 87.11}, "sites": [["Mn", "1a", 0, 0, 0], ["C", "2i", 0.1612, 0.5067, 0.3516], ["C", "2i", 0.212, 0.3966, 0.5508], ["C", "2i", 0.3227, 0.5142, 0.1875], ["O", "2i", 0.1075, 0.2774, 0.8844], ["O", "2i", 0.2807, 0.9152, 0.2263], ["N", "2i", 0.0543, 0.388, 0.697], ["N", "2i", 0.1647, 0.7962, 0.6227], ["N", "2i", 0.2099, 0.8784, 0.7086], ["N", "2i", 0.2562, 0.9608, 0.7983], ["H", "2i", 0.3828, 0.6537, 0.0966], ["H", "2i", 0.2322, 0.8823, 0.3655], ["H", "2i", 0.2205, 0.4749, 0.0896], ["H", "2i", 0.3778, 0.3088, 0.602], ["H", "2i", 0.4413, -0.0262, 0.2049], ["H", "2i", 0.4841, 0.421, 0.2489]], "relaxed_in": "r²SCAN+rVV10", "starting_structure": "a measured one from the Crystallography Open Database"}, "ground_state": {"method": "r²SCAN+rVV10", "program": "dft", "energy_above_hull_meV_per_atom": 356, "magnetic_order": "antiferromagnetic"}, "notes_on_the_results": {"notes": ["Of the 1.57 that the ions add to the mean permittivity, 0.23 comes from the vibration at 174 cm⁻¹ (kinetic energy 38% Mn, 25% N, 15% C and 14% O), 0.16 from that at 133 cm⁻¹ (61% N and 23% Mn) and 0.16 from that at 204 cm⁻¹ (42% N, 35% Mn and 15% C). The polar vibrations' mean frequency, weighted by what each adds and taken over inverse squares, is 196 cm⁻¹. That leaves out those under 103 cm⁻¹, which together add only 0.06.", "The lowest optical vibration's kinetic energy is 58% N and 33% O, and the highest one's 93% H.", "Where the gap without exact exchange is narrow or closed, as it is here, HSE06's electronic permittivity can be far off.", "The structure's symmetry forbids piezoelectricity.", "For comparison, the crystal was relaxed again and calculated wholly in PBEsol, with a U of 3.9 eV on Mn, without dispersion forces. Its volume there is 5.9% larger. Its gap on the k-mesh is then 1.77 eV. That gives a mean electronic permittivity of 3.05 and a static one of 4.85, with the lowest vibration at 71 cm⁻¹. That relaxation, and any run in PBEsol with phonons or Berry phases, count in this record's times, but not in its values.", "The remaining notes are on the crystal's structure and ground state.", "The crystal's relaxation moved far from the starting structure.", "Its volume ends 5% smaller than in the measured structure from which it began. The calculation leaves out thermal and zero-point expansion."]}, "run_times": {"this_property": ["r²SCAN+rVV10 finite-difference Γ-point phonons with their ground state (62 atoms, 40 k-points, spin-polarised): 98 min on 16 vCPUs (AMD EPYC).", "r²SCAN+rVV10 single point with Berry-phase polarisation, 94 runs (62 atoms, 105 k-points, spin-polarised): 54 s to 2.5 min each on 16 vCPUs (AMD EPYC), summing to 2.8 h.", "HSE06 single point (62 atoms, 16 k-points, spin-polarised): 99 s on 16 vCPUs (AMD EPYC).", "HSE06 DFPT permittivity and Born charges with their ground state (62 atoms, 16 k-points, further k-points of its own for the field's response, spin-polarised): 17 min on 32 vCPUs (AMD EPYC).", "PBEsol+U single point (62 atoms, 18 k-points, spin-polarised): 13 s on 16 vCPUs (AMD EPYC).", "PBEsol+U relaxation, 2 runs (62 atoms, spin-polarised): 56 s (18 k-points, 14 steps) and 59 s (80 k-points, 2 steps) on 16 vCPUs (AMD EPYC).", "PBEsol+U single point with band energies, 3 runs (62 atoms, 80 k-points, spin-polarised): from 34 s (bands at 30 k-points) to 68 s (bands at 72 k-points) on 16 vCPUs (AMD EPYC), summing to 2.8 min.", "PBEsol+U DFPT Γ-point phonons, permittivity and Born charges with their ground state (62 atoms, 24 k-points, further k-points of its own for the field's response, spin-polarised): 6.0 min on 16 vCPUs (AMD EPYC).", "Together these used 83 vCPU-hours."]}}